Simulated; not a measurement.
{"material": "amorphous Ca₀.₆Ta₀.₄O₁.₆ on GaN", "family": "amorphous insulators on GaN and silicon carbide", "design": {"channel": "GaN", "host": "Ca", "guest": "Ta", "share": 0.4, "nitrogen": 0}, "what": "one periodic stack of amorphous Ca₀.₆Ta₀.₄O₁.₆ and GaN(0001), with two interfaces", "formula": "Ca24Ga120Ta16H18N120O73", "method": "Quenched from the melt with the learned potential PET-MAD, and partly relaxed in r²SCAN with the channel's inner planes held. The barriers use this stack's line-up, HSE06 edges for the channel, and dielectric-dependent PBE0 edges for the vibrating glass. The channel is two mirrored halves, whose backs are capped with hydrogen and face each other across a gap.", "check_against_measurements": {"summary": "Barriers for holes were compared with 18 photoemission values from three groups, mostly of simple oxides on GaN. A change of insulator within one group's values was 0.63 eV off, against 1.03 eV for predicting no change, but among the metal oxides alone it was hardly better than predicting no change. Barriers for electrons failed the same check (1.6 eV off, no better than no change), and oxynitrides, the interface's own dipole and the other properties are unchecked.", "properties": {"barrier for holes": {"bar": "missed, with an error in a change of 0.63 eV, where 0.5 was allowed and predicting no change gives 1.03", "least_change_taken_as_resolved": "0.65 eV"}}, "failed": {"barrier for electrons": "an error in a change of 1.63 eV, against a bar of 0.50 and 1.60 for predicting no change"}}, "known_limit": "Against 12 measured cases on GaN and SiC, ten of this method's conduction edges were within about 0.8 eV, as often high as low. MgO's was about 3 eV too low, and that of an oxide of Al and Ti 1.5 eV too high. So a change in the barrier for electrons between insulators was no better than predicting none.", "caveats": ["By our own rule, a cell is partly crystallised if its cations' strongest Bragg peak is over half a perfect crystal's. Glassy ones have 0.15 to 0.4 of it, and some lie between.", "The hybrid's gaps of these glasses can miss those of real films by about 2 eV either way. Silica's is 9.9 eV against a measured 8.9 (Afanas'ev and Stesmans, 2000), and MgO's barriers on GaN are 2.3 eV for holes and 0.1 for electrons, against a measured 1.2 and 2.8 (Supardan and colleagues, 2019)."], "quench_ps": 13.8, "partly_crystallised": false, "strongest_bragg_peak_of_the_cations": 0.243, "barriers_ev": {"electrons": 1.664, "holes": 1.621}, "r2scan_gap_at_one_k_point_ev": 2.304, "largest_force_left_ev_angstrom": 0.07, "structure_from_learned_potential": {"lattice_angstrom": [[9.567, 5.524, 0.0], [-9.567, 5.524, 0.0], [0.0, 0.0, 49.273]], "sites_fractional": [["Ga", 0.9981, 0.5003, 0.569], ["Ga", 0.1701, 0.8314, 0.5682], ["Ga", 0.9882, 0.9784, 0.569], ["Ga", 0.157, 0.3243, 0.5736], ["Ga", 0.3346, 0.6674, 0.5675], ["Ga", 0.3341, 0.1686, 0.5715], ["Ga", 0.4975, 0.4983, 0.5685], ["Ga", 0.6696, 0.8333, 0.5717], ["Ga", 0.5017, 0.0031, 0.5704], ["Ga", 0.6672, 0.3325, 0.5684], ["Ga", 0.8402, 0.6864, 0.568], ["Ga", 0.8275, 0.1597, 0.5671], ["N", 0.1656, 0.6625, 0.5555], ["N", 0.3358, 0.0023, 0.5574], ["N", 0.1593, 0.1579, 0.559], ["N", 0.3266, 0.4929, 0.5577], ["N", 0.5032, 0.8361, 0.5569], ["N", 0.4992, 0.3331, 0.5562], ["N", 0.663, 0.6664, 0.5566], ["N", 0.8316, 0.9947, 0.5557], ["N", 0.6643, 0.1668, 0.5552], ["N", 0.8336, 0.5079, 0.558], ["N", 0.0119, 0.8326, 0.5527], ["N", 0.9961, 0.3318, 0.5573], ["Ga", 0.1662, 0.6664, 0.5163], ["Ga", 0.3339, 0.0008, 0.5174], ["Ga", 0.1657, 0.1654, 0.5182], ["Ga", 0.3317, 0.4981, 0.5173], ["Ga", 0.5015, 0.8346, 0.5172], ["Ga", 0.4995, 0.3328, 0.5168], ["Ga", 0.6659, 0.6671, 0.5168], ["Ga", 0.8329, 0.9985, 0.5165], ["Ga", 0.6657, 0.1662, 0.5162], ["Ga", 0.8336, 0.5015, 0.5172], ["Ga", 0.0018, 0.8337, 0.5149], ["Ga", 0.0005, 0.3334, 0.5172], ["N", 0.0, 0.5, 0.5037], ["N", 0.1667, 0.8333, 0.5037], ["N", 0.0, 0.0, 0.5037], ["N", 0.1667, 0.3333, 0.5037], ["N", 0.3333, 0.6667, 0.5037], ["N", 0.3333, 0.1667, 0.5037], ["N", 0.5, 0.5, 0.5037], ["N", 0.6667, 0.8333, 0.5037], ["N", 0.5, 0.0, 0.5037], ["N", 0.6667, 0.3333, 0.5037], ["N", 0.8333, 0.6667, 0.5037], ["N", 0.8333, 0.1667, 0.5037], ["Ga", 0.0, 0.5, 0.464], ["Ga", 0.1667, 0.8333, 0.464], ["Ga", 0.0, 0.0, 0.464], ["Ga", 0.1667, 0.3333, 0.464], ["Ga", 0.3333, 0.6667, 0.464], ["Ga", 0.3333, 0.1667, 0.464], ["Ga", 0.5, 0.5, 0.464], ["Ga", 0.6667, 0.8333, 0.464], ["Ga", 0.5, 0.0, 0.464], ["Ga", 0.6667, 0.3333, 0.464], ["Ga", 0.8333, 0.6667, 0.464], ["Ga", 0.8333, 0.1667, 0.464], ["N", 0.1667, 0.6667, 0.451], ["N", 0.3333, 1.0, 0.451], ["N", 0.1667, 0.1667, 0.451], ["N", 0.3333, 0.5, 0.451], ["N", 0.5, 0.8333, 0.451], ["N", 0.5, 0.3333, 0.451], ["N", 0.6667, 0.6667, 0.451], ["N", 0.8333, 1.0, 0.451], ["N", 0.6667, 0.1667, 0.451], ["N", 0.8333, 0.5, 0.451], ["N", 0.0, 0.8333, 0.451], ["N", 1.0, 0.3333, 0.451], ["Ga", 0.1667, 0.6667, 0.4113], ["Ga", 0.3333, 1.0, 0.4113], ["Ga", 0.1667, 0.1667, 0.4113], ["Ga", 0.3333, 0.5, 0.4113], ["Ga", 0.5, 0.8333, 0.4113], ["Ga", 0.5, 0.3333, 0.4113], ["Ga", 0.6667, 0.6667, 0.4113], ["Ga", 0.8333, 1.0, 0.4113], ["Ga", 0.6667, 0.1667, 0.4113], ["Ga", 0.8333, 0.5, 0.4113], ["Ga", 0.0, 0.8333, 0.4113], ["Ga", 1.0, 0.3333, 0.4113], ["N", 0.0, 0.5, 0.3983], ["N", 0.1667, 0.8333, 0.3983], ["N", 0.0, 0.0, 0.3983], ["N", 0.1667, 0.3333, 0.3983], ["N", 0.3333, 0.6667, 0.3983], ["N", 0.3333, 0.1667, 0.3983], ["N", 0.5, 0.5, 0.3983], ["N", 0.6667, 0.8333, 0.3983], ["N", 0.5, 0.0, 0.3983], ["N", 0.6667, 0.3333, 0.3983], ["N", 0.8333, 0.6667, 0.3983], ["N", 0.8333, 0.1667, 0.3983], ["Ga", 0.0, 0.5, 0.3586], ["Ga", 0.1667, 0.8333, 0.3586], ["Ga", 0.0, 0.0, 0.3586], ["Ga", 0.1667, 0.3333, 0.3586], ["Ga", 0.3333, 0.6667, 0.3586], ["Ga", 0.3333, 0.1667, 0.3586], ["Ga", 0.5, 0.5, 0.3586], ["Ga", 0.6667, 0.8333, 0.3586], ["Ga", 0.5, 0.0, 0.3586], ["Ga", 0.6667, 0.3333, 0.3586], ["Ga", 0.8333, 0.6667, 0.3586], ["Ga", 0.8333, 0.1667, 0.3586], ["N", 0.1667, 0.6667, 0.3456], ["N", 0.3333, 1.0, 0.3456], ["N", 0.1667, 0.1667, 0.3456], ["N", 0.3333, 0.5, 0.3456], ["N", 0.5, 0.8333, 0.3456], ["N", 0.5, 0.3333, 0.3456], ["N", 0.6667, 0.6667, 0.3456], ["N", 0.8333, 1.0, 0.3456], ["N", 0.6667, 0.1667, 0.3456], ["N", 0.8333, 0.5, 0.3456], ["N", 0.0, 0.8333, 0.3456], ["N", 1.0, 0.3333, 0.3456], ["H", 0.3333, 1.0, 0.3249], ["H", 0.1667, 0.1667, 0.3249], ["H", 0.3333, 0.5, 0.3249], ["H", 0.5, 0.8333, 0.3249], ["H", 0.6667, 0.6667, 0.3249], ["H", 0.6667, 0.1667, 0.3249], ["H", 0.8333, 0.5, 0.3249], ["H", 0.0, 0.8333, 0.3249], ["H", 1.0, 0.3333, 0.3249], ["Ga", 0.9977, 0.4961, 0.998], ["Ga", 0.1667, 0.8294, 0.0011], ["Ga", 0.0032, 0.9955, 0.9999], ["Ga", 0.1649, 0.3258, 0.9986], ["Ga", 0.333, 0.6649, 0.9978], ["Ga", 0.3361, 0.1683, 0.9977], ["Ga", 0.4973, 0.503, 0.0006], ["Ga", 0.6654, 0.8313, 0.9984], ["Ga", 0.4984, 0.9983, 0.9981], ["Ga", 0.667, 0.3356, 0.9997], ["Ga", 0.832, 0.6675, 0.0051], ["Ga", 0.8353, 0.1674, 0.007], ["N", 0.1662, 0.6621, 0.0123], ["N", 0.3338, 0.9993, 0.0122], ["N", 0.1682, 0.1621, 0.0129], ["N", 0.3278, 0.4973, 0.0126], ["N", 0.4991, 0.8332, 0.0119], ["N", 0.4999, 0.3357, 0.0128], ["N", 0.6634, 0.6691, 0.0146], ["N", 0.8341, 0.9976, 0.0121], ["N", 0.6654, 0.1652, 0.0126], ["N", 0.8339, 0.498, 0.0136], ["N", 0.0038, 0.833, 0.015], ["N", 0.0018, 0.3324, 0.0138], ["Ga", 0.167, 0.6657, 0.052], ["Ga", 0.3334, 0.0005, 0.052], ["Ga", 0.1677, 0.1665, 0.0521], ["Ga", 0.3324, 0.5, 0.0521], ["Ga", 0.4993, 0.833, 0.0517], ["Ga", 0.4994, 0.3336, 0.0522], ["Ga", 0.6651, 0.6668, 0.0534], ["Ga", 0.8334, 0.9974, 0.0529], ["Ga", 0.6644, 0.1663, 0.0531], ["Ga", 0.8339, 0.4988, 0.0529], ["Ga", 0.0017, 0.8341, 0.0537], ["Ga", 0.0027, 0.3355, 0.0533], ["N", 0.0, 0.5, 0.0657], ["N", 0.1667, 0.8333, 0.0657], ["N", 0.0, 0.0, 0.0657], ["N", 0.1667, 0.3333, 0.0657], ["N", 0.3333, 0.6667, 0.0657], ["N", 0.3333, 0.1667, 0.0657], ["N", 0.5, 0.5, 0.0657], ["N", 0.6667, 0.8333, 0.0657], ["N", 0.5, 0.0, 0.0657], ["N", 0.6667, 0.3333, 0.0657], ["N", 0.8333, 0.6667, 0.0657], ["N", 0.8333, 0.1667, 0.0657], ["Ga", 0.0, 0.5, 0.1054], ["Ga", 0.1667, 0.8333, 0.1054], ["Ga", 0.0, 0.0, 0.1054], ["Ga", 0.1667, 0.3333, 0.1054], ["Ga", 0.3333, 0.6667, 0.1054], ["Ga", 0.3333, 0.1667, 0.1054], ["Ga", 0.5, 0.5, 0.1054], ["Ga", 0.6667, 0.8333, 0.1054], ["Ga", 0.5, 0.0, 0.1054], ["Ga", 0.6667, 0.3333, 0.1054], ["Ga", 0.8333, 0.6667, 0.1054], ["Ga", 0.8333, 0.1667, 0.1054], ["N", 0.1667, 0.6667, 0.1184], ["N", 0.3333, 1.0, 0.1184], ["N", 0.1667, 0.1667, 0.1184], ["N", 0.3333, 0.5, 0.1184], ["N", 0.5, 0.8333, 0.1184], ["N", 0.5, 0.3333, 0.1184], ["N", 0.6667, 0.6667, 0.1184], ["N", 0.8333, 1.0, 0.1184], ["N", 0.6667, 0.1667, 0.1184], ["N", 0.8333, 0.5, 0.1184], ["N", 0.0, 0.8333, 0.1184], ["N", 1.0, 0.3333, 0.1184], ["Ga", 0.1667, 0.6667, 0.1581], ["Ga", 0.3333, 1.0, 0.1581], ["Ga", 0.1667, 0.1667, 0.1581], ["Ga", 0.3333, 0.5, 0.1581], ["Ga", 0.5, 0.8333, 0.1581], ["Ga", 0.5, 0.3333, 0.1581], ["Ga", 0.6667, 0.6667, 0.1581], ["Ga", 0.8333, 1.0, 0.1581], ["Ga", 0.6667, 0.1667, 0.1581], ["Ga", 0.8333, 0.5, 0.1581], ["Ga", 0.0, 0.8333, 0.1581], ["Ga", 1.0, 0.3333, 0.1581], ["N", 0.0, 0.5, 0.1711], ["N", 0.1667, 0.8333, 0.1711], ["N", 0.0, 0.0, 0.1711], ["N", 0.1667, 0.3333, 0.1711], ["N", 0.3333, 0.6667, 0.1711], ["N", 0.3333, 0.1667, 0.1711], ["N", 0.5, 0.5, 0.1711], ["N", 0.6667, 0.8333, 0.1711], ["N", 0.5, 0.0, 0.1711], ["N", 0.6667, 0.3333, 0.1711], ["N", 0.8333, 0.6667, 0.1711], ["N", 0.8333, 0.1667, 0.1711], ["Ga", 0.0, 0.5, 0.2108], ["Ga", 0.1667, 0.8333, 0.2108], ["Ga", 0.0, 0.0, 0.2108], ["Ga", 0.1667, 0.3333, 0.2108], ["Ga", 0.3333, 0.6667, 0.2108], ["Ga", 0.3333, 0.1667, 0.2108], ["Ga", 0.5, 0.5, 0.2108], ["Ga", 0.6667, 0.8333, 0.2108], ["Ga", 0.5, 0.0, 0.2108], ["Ga", 0.6667, 0.3333, 0.2108], ["Ga", 0.8333, 0.6667, 0.2108], ["Ga", 0.8333, 0.1667, 0.2108], ["N", 0.1667, 0.6667, 0.2238], ["N", 0.3333, 1.0, 0.2238], ["N", 0.1667, 0.1667, 0.2238], ["N", 0.3333, 0.5, 0.2238], ["N", 0.5, 0.8333, 0.2238], ["N", 0.5, 0.3333, 0.2238], ["N", 0.6667, 0.6667, 0.2238], ["N", 0.8333, 1.0, 0.2238], ["N", 0.6667, 0.1667, 0.2238], ["N", 0.8333, 0.5, 0.2238], ["N", 0.0, 0.8333, 0.2238], ["N", 1.0, 0.3333, 0.2238], ["H", 0.3333, 1.0, 0.2445], ["H", 0.1667, 0.1667, 0.2445], ["H", 0.3333, 0.5, 0.2445], ["H", 0.5, 0.8333, 0.2445], ["H", 0.6667, 0.6667, 0.2445], ["H", 0.6667, 0.1667, 0.2445], ["H", 0.8333, 0.5, 0.2445], ["H", 0.0, 0.8333, 0.2445], ["H", 1.0, 0.3333, 0.2445], ["O", 0.3582, 0.1735, 0.961], ["Ca", 0.1311, 0.9573, 0.6923], ["Ca", 0.7606, 0.1076, 0.7003], ["O", 0.4969, 0.0158, 0.9606], ["Ta", 0.4168, 0.3954, 0.8969], ["O", 0.2249, 0.3684, 0.8166], ["Ca", 0.1424, 0.1355, 0.935], ["O", 0.4752, 0.2809, 0.7221], ["O", 0.7892, 0.1216, 0.6029], ["O", 0.0057, 0.048, 0.7617], ["O", 0.8859, 0.6332, 0.9222], ["O", 0.6661, 0.3232, 0.6059], ["O", 0.6533, 0.679, 0.9156], ["Ca", 0.2211, 0.2232, 0.6397], ["Ta", 0.1227, 0.6449, 0.8725], ["O", 0.3518, 0.9999, 0.6832], ["O", 0.5396, 0.6099, 0.6763], ["O", 0.369, 0.5174, 0.9152], ["Ca", 0.3193, 0.8364, 0.9308], ["O", 0.9926, 0.7937, 0.7308], ["O", 0.2345, 0.3636, 0.7519], ["Ta", 0.4894, 0.1312, 0.7078], ["O", 0.2824, 0.8194, 0.8771], ["Ca", 0.6754, 0.5241, 0.9437], ["O", 0.3772, 0.0498, 0.9132], ["O", 0.776, 0.1026, 0.6546], ["O", 0.1343, 0.7457, 0.6553], ["O", 0.5064, 0.4997, 0.6068], ["O", 0.2895, 0.9706, 0.738], ["Ta", 0.5209, 0.6907, 0.9378], ["O", 0.5668, 0.0435, 0.7277], ["O", 0.3446, 0.6733, 0.9598], ["Ca", 0.8546, 0.7538, 0.8854], ["O", 0.9749, 0.9696, 0.8607], ["O", 0.5014, 0.8195, 0.9143], ["O", 0.7256, 0.8825, 0.7109], ["O", 0.5076, 0.8601, 0.6548], ["Ta", 0.5772, 0.6928, 0.8023], ["O", 0.4115, 0.7223, 0.718], ["Ca", 0.7169, 0.0171, 0.9246], ["O", 0.9842, 0.6823, 0.8633], ["O", 0.256, 0.228, 0.8916], ["Ca", 0.8683, 0.415, 0.9255], ["O", 0.8831, 0.8283, 0.5955], ["O", 0.9471, 0.2346, 0.7257], ["O", 0.9412, 0.1483, 0.8295], ["O", 0.0925, 0.5604, 0.9063], ["O", 0.1253, 0.3037, 0.6102], ["O", 0.234, 0.5744, 0.6525], ["Ca", 0.4538, 0.3978, 0.7573], ["O", 0.5482, 0.5134, 0.7984], ["Ta", 0.1676, 0.6495, 0.6261], ["Ta", 0.9179, 0.1012, 0.8724], ["Ca", 0.933, 0.2894, 0.6289], ["O", 0.7603, 0.8191, 0.7904], ["Ta", 0.9897, 0.7943, 0.9454], ["O", 0.6533, 0.844, 0.961], ["O", 0.6407, 0.8337, 0.6097], ["O", 0.0059, 0.5071, 0.6086], ["O", 0.4522, 0.3039, 0.6563], ["O", 0.0027, 0.4052, 0.8009], ["O", 0.831, 0.6929, 0.969], ["O", 0.6787, 0.1953, 0.9209], ["Ca", 0.6096, 0.4432, 0.6886], ["O", 0.398, 0.2156, 0.7867], ["O", 0.4427, 0.6913, 0.7794], ["O", 0.501, 0.4614, 0.8646], ["Ca", 0.3162, 0.7702, 0.6823], ["Ca", 0.4633, 0.6461, 0.635], ["Ta", 0.5677, 0.3901, 0.6262], ["Ca", 0.8274, 0.8402, 0.7469], ["Ca", 0.1722, 0.4733, 0.9396], ["O", 0.5522, 0.734, 0.8368], ["O", 0.1593, 0.5501, 0.8455], ["Ca", 0.4059, 0.3436, 0.8271], ["O", 0.6453, 0.2397, 0.6875], ["O", 0.1489, 0.296, 0.9628], ["Ca", 0.4367, 0.8645, 0.7561], ["O", 0.9453, 0.1052, 0.9102], ["O", 0.5107, 0.5505, 0.9644], ["Ta", 0.5654, 0.707, 0.7081], ["O", 0.0035, 0.9622, 0.9634], ["O", 0.3613, 0.196, 0.6084], ["O", 0.3262, 0.6845, 0.6047], ["O", 0.6114, 0.6067, 0.7322], ["Ta", 0.3269, 0.0455, 0.803], ["O", 0.0558, 0.9037, 0.9137], ["O", 0.1386, 0.1458, 0.7065], ["Ta", 0.5116, 0.1703, 0.9379], ["Ca", 0.5033, 0.8453, 0.8682], ["Ta", 0.1353, 0.8379, 0.7555], ["Ca", 0.9626, 0.9854, 0.8097], ["Ta", 0.0837, 0.2006, 0.7372], ["O", 0.5056, 0.0122, 0.6089], ["Ca", 0.9665, 0.7911, 0.6329], ["O", 0.1459, 0.8028, 0.9627], ["O", 0.726, 0.0062, 0.8759], ["O", 0.1336, 0.9157, 0.7911], ["Ta", 0.0612, 0.3509, 0.8304], ["O", 0.7157, 0.5261, 0.6459], ["O", 0.1146, 0.9985, 0.6491], ["Ca", 0.3186, 0.0037, 0.6345], ["O", 0.4318, 0.9651, 0.7963], ["O", 0.6606, 0.3332, 0.9628], ["O", 0.1815, 0.7026, 0.7595], ["O", 0.9904, 0.4661, 0.9623], ["Ca", 0.2134, 0.0015, 0.8786], ["O", 0.5304, 0.3452, 0.9166], ["O", 0.1613, 0.8119, 0.6058], ["Ca", 0.2043, 0.5167, 0.7774], ["O", 0.0016, 0.3028, 0.8698], ["O", 0.327, 0.0979, 0.8384], ["Ta", 0.641, 0.9848, 0.6286]]}, "structure_after_r2scan": {"lattice_angstrom": [[9.567, 5.524, 0.0], [-9.567, 5.524, 0.0], [0.0, 0.0, 49.273]], "sites_fractional": [["Ga", 0.9987, 0.501, 0.5691], ["Ga", 0.1704, 0.8324, 0.5681], ["Ga", 0.989, 0.979, 0.5693], ["Ga", 0.1576, 0.3249, 0.5734], ["Ga", 0.3351, 0.6683, 0.5674], ["Ga", 0.3351, 0.1697, 0.5716], ["Ga", 0.4977, 0.4992, 0.5685], ["Ga", 0.6695, 0.8342, 0.5718], ["Ga", 0.5017, 0.004, 0.5702], ["Ga", 0.668, 0.3335, 0.5683], ["Ga", 0.8413, 0.6873, 0.5685], ["Ga", 0.8281, 0.1606, 0.5673], ["N", 0.1661, 0.6634, 0.5555], ["N", 0.3363, 0.0033, 0.5572], ["N", 0.16, 0.1585, 0.559], ["N", 0.3274, 0.4942, 0.5576], ["N", 0.5038, 0.8372, 0.5568], ["N", 0.5002, 0.3344, 0.5561], ["N", 0.6641, 0.6677, 0.5568], ["N", 0.8323, 0.9953, 0.556], ["N", 0.6649, 0.1676, 0.5552], ["N", 0.8346, 0.5089, 0.558], ["N", 0.0116, 0.8332, 0.5527], ["N", 0.9963, 0.3324, 0.5572], ["Ga", 0.1662, 0.6665, 0.5163], ["Ga", 0.334, 0.0011, 0.5174], ["Ga", 0.1656, 0.1653, 0.5183], ["Ga", 0.3316, 0.4982, 0.5174], ["Ga", 0.5016, 0.8349, 0.5172], ["Ga", 0.4996, 0.333, 0.5168], ["Ga", 0.6661, 0.6674, 0.517], ["Ga", 0.833, 0.9986, 0.5167], ["Ga", 0.6658, 0.1663, 0.5163], ["Ga", 0.8339, 0.502, 0.5173], ["Ga", 0.0018, 0.8338, 0.515], ["Ga", 0.0005, 0.3335, 0.5173], ["N", 0.0, 0.5, 0.5037], ["N", 0.1667, 0.8333, 0.5037], ["N", 0.0, 0.0, 0.5037], ["N", 0.1667, 0.3333, 0.5037], ["N", 0.3333, 0.6667, 0.5037], ["N", 0.3333, 0.1667, 0.5037], ["N", 0.5, 0.5, 0.5037], ["N", 0.6667, 0.8333, 0.5037], ["N", 0.5, 0.0, 0.5037], ["N", 0.6667, 0.3333, 0.5037], ["N", 0.8333, 0.6667, 0.5037], ["N", 0.8333, 0.1667, 0.5037], ["Ga", 0.0, 0.5, 0.464], ["Ga", 0.1667, 0.8333, 0.464], ["Ga", 0.0, 0.0, 0.464], ["Ga", 0.1667, 0.3333, 0.464], ["Ga", 0.3333, 0.6667, 0.464], ["Ga", 0.3333, 0.1667, 0.464], ["Ga", 0.5, 0.5, 0.464], ["Ga", 0.6667, 0.8333, 0.464], ["Ga", 0.5, 0.0, 0.464], ["Ga", 0.6667, 0.3333, 0.464], ["Ga", 0.8333, 0.6667, 0.464], ["Ga", 0.8333, 0.1667, 0.464], ["N", 0.1667, 0.6667, 0.451], ["N", 0.3333, 1.0, 0.451], ["N", 0.1667, 0.1667, 0.451], ["N", 0.3333, 0.5, 0.451], ["N", 0.5, 0.8333, 0.451], ["N", 0.5, 0.3333, 0.451], ["N", 0.6667, 0.6667, 0.451], ["N", 0.8333, 1.0, 0.451], ["N", 0.6667, 0.1667, 0.451], ["N", 0.8333, 0.5, 0.451], ["N", 0.0, 0.8333, 0.451], ["N", 1.0, 0.3333, 0.451], ["Ga", 0.1667, 0.6667, 0.4113], ["Ga", 0.3333, 1.0, 0.4113], ["Ga", 0.1667, 0.1667, 0.4113], ["Ga", 0.3333, 0.5, 0.4113], ["Ga", 0.5, 0.8333, 0.4113], ["Ga", 0.5, 0.3333, 0.4113], ["Ga", 0.6667, 0.6667, 0.4113], ["Ga", 0.8333, 1.0, 0.4113], ["Ga", 0.6667, 0.1667, 0.4113], ["Ga", 0.8333, 0.5, 0.4113], ["Ga", 0.0, 0.8333, 0.4113], ["Ga", 1.0, 0.3333, 0.4113], ["N", 0.0, 0.5, 0.3983], ["N", 0.1667, 0.8333, 0.3983], ["N", 0.0, 0.0, 0.3983], ["N", 0.1667, 0.3333, 0.3983], ["N", 0.3333, 0.6667, 0.3983], ["N", 0.3333, 0.1667, 0.3983], ["N", 0.5, 0.5, 0.3983], ["N", 0.6667, 0.8333, 0.3983], ["N", 0.5, 0.0, 0.3983], ["N", 0.6667, 0.3333, 0.3983], ["N", 0.8333, 0.6667, 0.3983], ["N", 0.8333, 0.1667, 0.3983], ["Ga", 0.0, 0.5, 0.3586], ["Ga", 0.1667, 0.8333, 0.3586], ["Ga", 0.0, 0.0, 0.3586], ["Ga", 0.1667, 0.3333, 0.3586], ["Ga", 0.3333, 0.6667, 0.3586], ["Ga", 0.3333, 0.1667, 0.3586], ["Ga", 0.5, 0.5, 0.3586], ["Ga", 0.6667, 0.8333, 0.3586], ["Ga", 0.5, 0.0, 0.3586], ["Ga", 0.6667, 0.3333, 0.3586], ["Ga", 0.8333, 0.6667, 0.3586], ["Ga", 0.8333, 0.1667, 0.3586], ["N", 0.1667, 0.6667, 0.3456], ["N", 0.3333, 1.0, 0.3456], ["N", 0.1667, 0.1667, 0.3456], ["N", 0.3333, 0.5, 0.3456], ["N", 0.5, 0.8333, 0.3456], ["N", 0.5, 0.3333, 0.3456], ["N", 0.6667, 0.6667, 0.3456], ["N", 0.8333, 1.0, 0.3456], ["N", 0.6667, 0.1667, 0.3456], ["N", 0.8333, 0.5, 0.3456], ["N", 0.0, 0.8333, 0.3456], ["N", 1.0, 0.3333, 0.3456], ["H", 0.3333, 1.0, 0.3249], ["H", 0.1667, 0.1667, 0.3249], ["H", 0.3333, 0.5, 0.3249], ["H", 0.5, 0.8333, 0.3249], ["H", 0.6667, 0.6667, 0.3249], ["H", 0.6667, 0.1667, 0.3249], ["H", 0.8333, 0.5, 0.3249], ["H", 0.0, 0.8333, 0.3249], ["H", 1.0, 0.3333, 0.3249], ["Ga", 0.9974, 0.4968, 0.9977], ["Ga", 0.1677, 0.8308, 0.001], ["Ga", 0.0037, 0.9971, 0.0002], ["Ga", 0.166, 0.3281, 0.9987], ["Ga", 0.3345, 0.6674, 0.9978], ["Ga", 0.3364, 0.1698, 0.9981], ["Ga", 0.4981, 0.5049, 0.0004], ["Ga", 0.6662, 0.8334, 0.9985], ["Ga", 0.4993, 0.0006, 0.9979], ["Ga", 0.6667, 0.3373, 0.9999], ["Ga", 0.8331, 0.6694, 0.005], ["Ga", 0.8358, 0.1691, 0.0068], ["N", 0.1668, 0.6633, 0.0121], ["N", 0.3346, 0.0005, 0.0121], ["N", 0.1686, 0.1641, 0.0129], ["N", 0.3294, 0.5, 0.0125], ["N", 0.5002, 0.8355, 0.0118], ["N", 0.4998, 0.3376, 0.0129], ["N", 0.6646, 0.6708, 0.0144], ["N", 0.8348, 0.9993, 0.0121], ["N", 0.6658, 0.1669, 0.0125], ["N", 0.8345, 0.4997, 0.0134], ["N", 0.0052, 0.8346, 0.0149], ["N", 0.0024, 0.3343, 0.0136], ["Ga", 0.167, 0.6658, 0.0519], ["Ga", 0.3334, 0.0005, 0.052], ["Ga", 0.1678, 0.1668, 0.0522], ["Ga", 0.3326, 0.5003, 0.052], ["Ga", 0.4993, 0.8333, 0.0517], ["Ga", 0.4993, 0.334, 0.0523], ["Ga", 0.6651, 0.6669, 0.0533], ["Ga", 0.8334, 0.9977, 0.0529], ["Ga", 0.6643, 0.1664, 0.053], ["Ga", 0.834, 0.4991, 0.0527], ["Ga", 0.0019, 0.8342, 0.0537], ["Ga", 0.0028, 0.3358, 0.0531], ["N", 0.0, 0.5, 0.0657], ["N", 0.1667, 0.8333, 0.0657], ["N", 0.0, 0.0, 0.0657], ["N", 0.1667, 0.3333, 0.0657], ["N", 0.3333, 0.6667, 0.0657], ["N", 0.3333, 0.1667, 0.0657], ["N", 0.5, 0.5, 0.0657], ["N", 0.6667, 0.8333, 0.0657], ["N", 0.5, 0.0, 0.0657], ["N", 0.6667, 0.3333, 0.0657], ["N", 0.8333, 0.6667, 0.0657], ["N", 0.8333, 0.1667, 0.0657], ["Ga", 0.0, 0.5, 0.1054], ["Ga", 0.1667, 0.8333, 0.1054], ["Ga", 0.0, 0.0, 0.1054], ["Ga", 0.1667, 0.3333, 0.1054], ["Ga", 0.3333, 0.6667, 0.1054], ["Ga", 0.3333, 0.1667, 0.1054], ["Ga", 0.5, 0.5, 0.1054], ["Ga", 0.6667, 0.8333, 0.1054], ["Ga", 0.5, 0.0, 0.1054], ["Ga", 0.6667, 0.3333, 0.1054], ["Ga", 0.8333, 0.6667, 0.1054], ["Ga", 0.8333, 0.1667, 0.1054], ["N", 0.1667, 0.6667, 0.1184], ["N", 0.3333, 1.0, 0.1184], ["N", 0.1667, 0.1667, 0.1184], ["N", 0.3333, 0.5, 0.1184], ["N", 0.5, 0.8333, 0.1184], ["N", 0.5, 0.3333, 0.1184], ["N", 0.6667, 0.6667, 0.1184], ["N", 0.8333, 1.0, 0.1184], ["N", 0.6667, 0.1667, 0.1184], ["N", 0.8333, 0.5, 0.1184], ["N", 0.0, 0.8333, 0.1184], ["N", 1.0, 0.3333, 0.1184], ["Ga", 0.1667, 0.6667, 0.1581], ["Ga", 0.3333, 1.0, 0.1581], ["Ga", 0.1667, 0.1667, 0.1581], ["Ga", 0.3333, 0.5, 0.1581], ["Ga", 0.5, 0.8333, 0.1581], ["Ga", 0.5, 0.3333, 0.1581], ["Ga", 0.6667, 0.6667, 0.1581], ["Ga", 0.8333, 1.0, 0.1581], ["Ga", 0.6667, 0.1667, 0.1581], ["Ga", 0.8333, 0.5, 0.1581], ["Ga", 0.0, 0.8333, 0.1581], ["Ga", 1.0, 0.3333, 0.1581], ["N", 0.0, 0.5, 0.1711], ["N", 0.1667, 0.8333, 0.1711], ["N", 0.0, 0.0, 0.1711], ["N", 0.1667, 0.3333, 0.1711], ["N", 0.3333, 0.6667, 0.1711], ["N", 0.3333, 0.1667, 0.1711], ["N", 0.5, 0.5, 0.1711], ["N", 0.6667, 0.8333, 0.1711], ["N", 0.5, 0.0, 0.1711], ["N", 0.6667, 0.3333, 0.1711], ["N", 0.8333, 0.6667, 0.1711], ["N", 0.8333, 0.1667, 0.1711], ["Ga", 0.0, 0.5, 0.2108], ["Ga", 0.1667, 0.8333, 0.2108], ["Ga", 0.0, 0.0, 0.2108], ["Ga", 0.1667, 0.3333, 0.2108], ["Ga", 0.3333, 0.6667, 0.2108], ["Ga", 0.3333, 0.1667, 0.2108], ["Ga", 0.5, 0.5, 0.2108], ["Ga", 0.6667, 0.8333, 0.2108], ["Ga", 0.5, 0.0, 0.2108], ["Ga", 0.6667, 0.3333, 0.2108], ["Ga", 0.8333, 0.6667, 0.2108], ["Ga", 0.8333, 0.1667, 0.2108], ["N", 0.1667, 0.6667, 0.2238], ["N", 0.3333, 1.0, 0.2238], ["N", 0.1667, 0.1667, 0.2238], ["N", 0.3333, 0.5, 0.2238], ["N", 0.5, 0.8333, 0.2238], ["N", 0.5, 0.3333, 0.2238], ["N", 0.6667, 0.6667, 0.2238], ["N", 0.8333, 1.0, 0.2238], ["N", 0.6667, 0.1667, 0.2238], ["N", 0.8333, 0.5, 0.2238], ["N", 0.0, 0.8333, 0.2238], ["N", 1.0, 0.3333, 0.2238], ["H", 0.3333, 1.0, 0.2445], ["H", 0.1667, 0.1667, 0.2445], ["H", 0.3333, 0.5, 0.2445], ["H", 0.5, 0.8333, 0.2445], ["H", 0.6667, 0.6667, 0.2445], ["H", 0.6667, 0.1667, 0.2445], ["H", 0.8333, 0.5, 0.2445], ["H", 0.0, 0.8333, 0.2445], ["H", 1.0, 0.3333, 0.2445], ["O", 0.3557, 0.1747, 0.9613], ["Ca", 0.1427, 0.0082, 0.6944], ["Ca", 0.7622, 0.1227, 0.6996], ["O", 0.5008, 0.0215, 0.9603], ["Ta", 0.4161, 0.4035, 0.8969], ["O", 0.2446, 0.4069, 0.8153], ["Ca", 0.1448, 0.1421, 0.9354], ["O", 0.47, 0.2877, 0.7224], ["O", 0.7906, 0.1252, 0.6032], ["O", 0.0508, 0.0754, 0.7345], ["O", 0.8884, 0.6387, 0.9218], ["O", 0.6701, 0.3285, 0.6057], ["O", 0.6517, 0.6802, 0.9152], ["Ca", 0.2234, 0.2334, 0.6413], ["Ta", 0.1328, 0.6634, 0.8719], ["O", 0.3498, 0.006, 0.6859], ["O", 0.5407, 0.6191, 0.6775], ["O", 0.3691, 0.527, 0.9149], ["Ca", 0.3237, 0.8425, 0.9301], ["O", 0.0041, 0.799, 0.7275], ["O", 0.2525, 0.3953, 0.7459], ["Ta", 0.4894, 0.1379, 0.7099], ["O", 0.298, 0.8313, 0.8767], ["Ca", 0.6781, 0.5286, 0.9435], ["O", 0.3759, 0.0565, 0.9133], ["O", 0.772, 0.1054, 0.6546], ["O", 0.1399, 0.7513, 0.6543], ["O", 0.5039, 0.5013, 0.6068], ["O", 0.3009, 0.9865, 0.7409], ["Ta", 0.5236, 0.697, 0.938], ["O", 0.578, 0.0617, 0.7301], ["O", 0.3476, 0.6787, 0.9596], ["Ca", 0.8536, 0.7581, 0.8865], ["O", 0.9631, 0.9719, 0.8649], ["O", 0.5098, 0.8298, 0.9145], ["O", 0.7326, 0.8986, 0.7094], ["O", 0.5011, 0.8649, 0.6543], ["Ta", 0.603, 0.715, 0.8011], ["O", 0.4199, 0.741, 0.719], ["Ca", 0.7179, 0.0302, 0.926], ["O", 0.0065, 0.7192, 0.8628], ["O", 0.2535, 0.2368, 0.8915], ["Ca", 0.8742, 0.4226, 0.9235], ["O", 0.8865, 0.8291, 0.5961], ["O", 0.9712, 0.2813, 0.7154], ["O", 0.9828, 0.1619, 0.8309], ["O", 0.1028, 0.58, 0.9059], ["O", 0.1255, 0.3049, 0.6098], ["O", 0.2344, 0.5765, 0.6523], ["Ca", 0.4656, 0.4177, 0.7567], ["O", 0.5653, 0.5329, 0.7981], ["Ta", 0.1702, 0.6523, 0.6256], ["Ta", 0.9219, 0.1207, 0.8736], ["Ca", 0.9367, 0.2914, 0.6296], ["O", 0.7854, 0.8421, 0.7881], ["Ta", 0.9933, 0.7997, 0.9456], ["O", 0.6571, 0.8496, 0.961], ["O", 0.6407, 0.8367, 0.6098], ["O", 0.0079, 0.5079, 0.6085], ["O", 0.4542, 0.3025, 0.656], ["O", 0.0049, 0.4046, 0.7998], ["O", 0.834, 0.6959, 0.9688], ["O", 0.6789, 0.206, 0.9209], ["Ca", 0.6053, 0.4465, 0.6874], ["O", 0.3973, 0.2344, 0.7862], ["O", 0.4603, 0.715, 0.7812], ["O", 0.4999, 0.4659, 0.8644], ["Ca", 0.3094, 0.7708, 0.6828], ["Ca", 0.4642, 0.6496, 0.6357], ["Ta", 0.5652, 0.3893, 0.6255], ["Ca", 0.852, 0.87, 0.7436], ["Ca", 0.1731, 0.4798, 0.9395], ["O", 0.5989, 0.7628, 0.8365], ["O", 0.1625, 0.5654, 0.8446], ["Ca", 0.4104, 0.3601, 0.8258], ["O", 0.6419, 0.2454, 0.6886], ["O", 0.1528, 0.304, 0.9627], ["Ca", 0.4445, 0.8818, 0.7577], ["O", 0.9515, 0.1343, 0.9112], ["O", 0.513, 0.555, 0.9642], ["Ta", 0.5716, 0.723, 0.7086], ["O", 0.0059, 0.9663, 0.9636], ["O", 0.3647, 0.1993, 0.6083], ["O", 0.329, 0.6866, 0.6045], ["O", 0.6221, 0.6305, 0.7337], ["Ta", 0.3088, 0.0572, 0.7998], ["O", 0.0565, 0.911, 0.9141], ["O", 0.1884, 0.2399, 0.6888], ["Ta", 0.5105, 0.1769, 0.9381], ["Ca", 0.5163, 0.849, 0.8681], ["Ta", 0.1379, 0.8418, 0.7537], ["Ca", 0.965, 0.9638, 0.8192], ["Ta", 0.1202, 0.258, 0.7219], ["O", 0.5056, 0.0161, 0.6085], ["Ca", 0.9719, 0.7979, 0.6344], ["O", 0.1498, 0.807, 0.9623], ["O", 0.7309, 0.0264, 0.8762], ["O", 0.115, 0.9254, 0.7869], ["Ta", 0.0721, 0.3662, 0.8296], ["O", 0.7102, 0.528, 0.6456], ["O", 0.119, 0.005, 0.6503], ["Ca", 0.3202, 0.0079, 0.6358], ["O", 0.4137, 0.9746, 0.7976], ["O", 0.6556, 0.337, 0.9633], ["O", 0.1877, 0.7102, 0.7596], ["O", 0.9879, 0.4676, 0.9617], ["Ca", 0.2123, 0.0081, 0.8787], ["O", 0.5252, 0.3496, 0.9171], ["O", 0.1637, 0.8155, 0.6055], ["Ca", 0.217, 0.5297, 0.7766], ["O", 0.9856, 0.3181, 0.8677], ["O", 0.2786, 0.0943, 0.8348], ["Ta", 0.6392, 0.9879, 0.6283]]}, "definitions": "The barrier for holes is the channel's valence edge less the insulator's, and that for electrons is the insulator's conduction edge less the channel's. By our own rule, the glass's valence edge passes over one filled level for every 20 anions, which in oxides usually puts it 0.2 to 0.7 eV under the highest, and with nitrogen can put it further. Its conduction edge passes over up to as many empty levels that are spread over fewer than ten atoms.", "run_times": ["r²SCAN and HSE06 on the channel's crystal (4 atoms): 11 s on 16 vCPUs (Intel Xeon).", "melt, quench and vibrations of the glass with PET-MAD, 6 runs (104 atoms): 1,670 to 2,508 s each on 4 vCPUs (AMD EPYC).", "r²SCAN relaxation of the glass in the DFT code, 6 runs (104 atoms): 257 to 1,081 s each on 16 vCPUs (AMD EPYC, Intel Xeon).", "levels of the glass in the DFT code, once with HSE06 and twice with dielectric-dependent PBE0, 6 runs (104 atoms): 251 to 654 s each on 16 vCPUs (AMD EPYC, Intel Xeon).", "melt and quench of the insulator on the channel with PET-MAD, 10 runs (281 atoms): 1,226 to 1,910 s each on 16 vCPUs (AMD EPYC, Intel Xeon).", "r²SCAN relaxation of the stack in the DFT code, 10 runs (371 atoms): 450 to 1,004 s each on 16 vCPUs (AMD EPYC, Intel Xeon)."]}